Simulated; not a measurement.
{"formula": "CeNiSi", "space_group": "I4_1md", "property": "magnetic ordering temperature, exchange couplings and magnons", "method": {"name": "r²SCAN linear response, with a classical Monte Carlo", "program": "The DFT code and UppASD 6.0.2"}, "notes": ["The spins are turned slightly, with all the electrons free to relax, and the energy is mapped on E = −Σ J e·e over pairs of unit vectors, so a positive J favours parallel spins.", "The response is on a k-mesh of 864 points, with 72 empty bands and a smearing of 0.1 eV.", "The Curie–Weiss temperature is much rougher than an ordering temperature, and can have the wrong sign where couplings compete.", "The remaining notes are on the crystal's structure and ground state.", "r²SCAN leaves the 4f electron of trivalent Ce at the Fermi level, which can make an insulator a metal. A partly filled 4f shell has several states in r²SCAN, and a calculation can end in one that is up to 0.1 eV per atom above the lowest.", "r²SCAN can give a metal moments that are too large, or that the real one lacks, and can choose the wrong order."], "caution": "Some of these results are doubtful; see the notes after them.", "structure": {"cell": {"a": 4.038, "c": 13.893}, "sites": [["Ce", "4a", 0, 0, 0], ["Ni", "4a", 0, 0, 0.4121], ["Si", "4a", 0, 0, 0.5808]], "relaxed_in": "r²SCAN", "starting_structure": "a calculated one from the Materials Project"}, "values": {"curie_temperature_K": null}, "ground_state": {"method": "r²SCAN", "program": "dft", "energy_above_hull_meV_per_atom": 4, "magnetic_order": "ferromagnetic"}, "notes_on_the_results": {"notes": ["Because of the f moments of Ce, none of the figures below is given as a value.", "In this calculation it is a metal. Its spins are Ce 0.58 μB, with what they induce around them. Spin–orbit coupling is left out, and the functional describes the f moments of Ce badly, so what follows may be far from the truth.", "The chief couplings in meV, each with the first atom's number of such neighbours: Ce–Ce +1.13 (4 at 4.02 Å), +1.55 (2 at 4.04 Å), +0.68 (2 at 4.04 Å), +0.48 (12 at 5.70 Å), +0.27 (4 at 6.98 Å), +0.14 (8 at 7.51 Å), −0.09 (12 at 8.07 Å).", "All of one atom's couplings add up to: Ce +15.3 meV. The model fades them out between 7 and 14 Å, and each sum is of the faded ones, though the chief couplings are given whole.", "In the model this order is stable against every small turn, so no spiral, canting or other order lies lower.", "In a classical Monte Carlo (UppASD) it orders at 49 K, against 59 K in mean field. Moments this small change their size as they turn, which the model leaves out, so the temperatures may be wrong by a factor of two or more. The Curie–Weiss temperature is +59 K.", "Magnons, by UppASD's linear spin-wave theory without anisotropy: their band is 70 meV wide, and the stiffness D of ħω = Dq² is 184 meV Å². That is an exchange stiffness A of 0.76 pJ/m. The higher magnons would be broadened by the electrons' spin flips."]}, "run_times": {"this_property": ["r²SCAN single point (6 atoms, 147 k-points, spin-polarised, light settings): 29 s on 4 vCPUs (AMD EPYC).", "r²SCAN single point with exchange couplings (6 atoms, 864 k-points, spin-polarised): 7.0 min on 16 vCPUs (AMD EPYC).", "UppASD, classical Heisenberg Monte Carlo temperature scan with the model's ground state and spin waves (2 spins and 210 couplings per cell, supercells of some thousands of spins): 51 s on 16 vCPUs (AMD EPYC).", "Together these used 2.1 vCPU-hours."]}}